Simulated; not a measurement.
{"formula": "ZrIrCuIn", "space_group": "F-43m", "property": "relaxed structure and formation energy", "method": {"name": "r²SCAN", "program": "dft", "known_error": "On alloys and other crystals with few anions or none in our tests, it missed measured formation enthalpies by 0.05 eV per atom and volumes by 1.5% on average. Its competing phases and elements may have used any of our builds. Put on one zero, their energies agreed within 0.13 meV per atom in nine of ten, but about one magnetic run in fifty ended in another state."}, "notes": ["A learned potential took the relaxation's first steps, and DFT finished it. No distortion of lower symmetry was looked for, except any that an order of spins or orbitals brings, so the crystal may be unstable against one.", "The values with spin–orbit coupling rest on a further run, with no atom moved. All the others leave it out.", "The hull is built from a list of measured and predicted phases of these elements, in the same method. Most of those were relaxed by a learned potential and then loosely by DFT, which in a few left the potential's cell as it was.", "In our tests the cohesive energies of 22 transition metals missed by 0.4 eV per atom on average, and a compound carries its elements' errors in proportion.", "The states at the Fermi level are averaged over about 0.1 eV.", "The formation energy is relative to ω-Zr (lower in r²SCAN than its usual form), fcc Ir, fcc Cu and tetragonal In.", "Our list of phases has no other structure of this formula, so none was compared."], "values": {"formation_energy_eV_per_atom": -0.494, "energy_above_hull_meV_per_atom": 54, "cohesive_energy_eV_per_atom": 5.27, "band_gap_eV": 0.0, "states_at_fermi_level_per_eV_per_atom": 0.65, "unenhanced_sommerfeld_coefficient_mJ_per_K2_per_mol_of_atoms": 1.53, "density_g_per_cm3": 11.32, "volume_Å3_per_atom": 16.94, "magnetic_order": "none", "formation_energy_with_spin_orbit_eV_per_atom": -0.487, "band_gap_with_spin_orbit_eV": 0.0, "states_at_fermi_level_with_spin_orbit_per_eV_per_atom": 0.67, "dimensions_of_bonding": 3, "is_polar": false, "nearest_neighbours_Å": {"Ir–In": 2.8, "Zr–Cu": 2.8, "Zr–Ir": 2.8}, "neighbours": {"Zr": "4 Ir at 2.80 Å, 4 Cu at 2.80 Å and 6 In at 3.24 Å", "Ir": "4 In at 2.80 Å, 4 Zr at 2.80 Å and 6 Cu at 3.24 Å", "Cu": "4 Zr at 2.80 Å, 4 In at 2.80 Å and 6 Ir at 3.24 Å", "In": "4 Ir at 2.80 Å, 4 Cu at 2.80 Å and 6 Zr at 3.24 Å"}, "lowest_mixture_of_other_formulas": [{"formula": "Zr3Ir2In3", "space_group": "P-62m", "share_of_atoms": 0.5, "formation_energy_eV_per_atom": -0.732, "structure_is_from": "OQMD"}, {"formula": "Ir2ZrIn", "space_group": "I4/mmm", "share_of_atoms": 0.25, "formation_energy_eV_per_atom": -0.729, "structure_is_from": "OQMD"}, {"formula": "Cu", "share_of_atoms": 0.25}], "energy_above_that_mixture_meV_per_atom": 54}, "structure": {"cell": {"a": 6.471}, "sites": [["Zr", "4a", 0, 0, 0], ["Ir", "4c", 0.25, 0.25, 0.25], ["Cu", "4d", 0.75, 0.75, 0.75], ["In", "4b", 0.5, 0.5, 0.5]], "relaxed_in": "r²SCAN", "before_relaxation": {"source": "a calculated one from the Open Quantum Materials Database", "space_group": "F-43m", "cell": {"a": 6.518}, "sites": [["Zr", "4a", 0, 0, 0], ["Ir", "4c", 0.25, 0.25, 0.25], ["Cu", "4d", 0.75, 0.75, 0.75], ["In", "4b", 0.5, 0.5, 0.5]]}}, "notes_on_the_results": {"notes": ["No lower state came from starting with parallel or opposed spins."]}, "run_times": {"relaxation_and_ground_state": ["The learned potential PET-MAD, first guess at the structure, which DFT may not use (4 atoms): 12 s on 4 vCPUs (AMD EPYC).", "r²SCAN single point, 11 runs: from 7 s (4 atoms, 5×5×5 k-mesh, spin-polarised) to 59 s (8 atoms, 256 k-points, spin-polarised, light settings) on 4 vCPUs (Intel Xeon), summing to 3.8 min.", "r²SCAN relaxation, 2 runs (4 atoms, 4 steps): 10 s (8×8×8 k-mesh) and 24 s (15×15×15 k-mesh) on 4 vCPUs (Intel Xeon).", "r²SCAN single point with band energies (4 atoms, 9×9×9 k-mesh, bands at 108 k-points): 17 s on 4 vCPUs (Intel Xeon).", "r²SCAN single point with density of states (4 atoms, 2,000 k-points): 27 s on 4 vCPUs (Intel Xeon).", "r²SCAN+SOC single point with density of states (4 atoms, 2,000 k-points): 7 s on 16 vCPUs (AMD EPYC).", "Together these used 23 vCPU-minutes."]}}